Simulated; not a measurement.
{"formula": "Hf2FePtBi2", "space_group": "I-42d", "property": "Bader charges", "method": {"name": "r²SCAN, with Bader's analysis of the density", "program": "our DFT code", "known_error": "In our tests on over 100 crystals, our DFT code's and VASP's mean charges of an element differed by 0.01 e in the median, and by about 0.3 e at most, in perchlorates, where our DFT code's match a calculation with all the electrons."}, "notes": ["A Bader charge is not an oxidation state: in a salt it's usually smaller, and in an alloy it also counts how the atoms share the space.", "Our own script averages the atoms' charges, and gives any maximum of the density on a bond between two like atoms of a non-metal or metalloid to those atoms.", "The values leave out spin–orbit coupling.", "The remaining notes are on the crystal's structure and ground state.", "r²SCAN puts the magnetic metals Cr, Fe and Co too low in energy beside many of their compounds, so one that has been made can seem unstable, most of all where that element is among its competing phases.", "Without spin–orbit coupling, the gap in r²SCAN of a compound of Pb, Bi or Po can be far wider than the real one, as it is in PbTe and Bi₂Te₃."], "values": {"mean_charges_e": {"Hf": 1.57, "Fe": -0.87, "Pt": -1.68, "Bi": -0.29}, "mean_basin_volumes_Å3": {"Hf": 15.7, "Fe": 16.7, "Pt": 25.4, "Bi": 26.5}}, "structure": {"cell": {"a": 6.345, "c": 12.552}, "sites": [["Hf", "8d", 0.2452, 0.25, 0.125], ["Fe", "4a", 0, 0, 0], ["Pt", "4b", 0, 0, 0.5], ["Bi", "8d", 0.773, 0.25, 0.125]], "relaxed_in": "r²SCAN", "starting_structure": "a calculated one from the Open Quantum Materials Database"}, "ground_state": {"method": "r²SCAN", "program": "our DFT code", "energy_above_hull_meV_per_atom": 111, "magnetic_order": "none"}, "run_times": {"this_property": ["Our DFT code, r²SCAN single point with Bader charges (12 atoms, 147 k-points): 50 s on 4 vCPUs (Intel Xeon)."]}}